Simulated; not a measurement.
{"formula": "C19H14FN3O3", "space_group": "P-1", "property": "effective masses", "method": {"name": "r²SCAN+rVV10 without spin–orbit coupling or phonons, as the bare bands' conductivity masses, averaged over each edge's carriers at 300 K", "program": "The DFT code and BoltzTraP2 26.3.1"}, "notes": ["A carrier's mass is the harmonic mean over directions.", "The distance to the next band is the least at one k-point, among the states within 0.1 eV of the edge.", "A density-of-states mass gives the effective density of states at 300 K, and can lie under the conductivity mass where a band isn't parabolic.", "Coordinates of k are in the reciprocal axes of the conventional cell.", "The remaining notes are on the crystal's structure and ground state.", "In a crystal of molecules, the gap in r²SCAN+rVV10 was typically 35 to 45% narrower than by G₀W₀ in our tests."], "caution": "The crystal's structure or ground state is in some doubt; see the notes after the results.", "values": {"electron_mass_mₑ": 6.8, "electron_masses_by_direction_mₑ": {"at 9° from [11−1]": 3.6, "at 26° from [101]": 8.4, "at 22° from b": 24}, "electron_density_of_states_mass_mₑ": 6.9, "effective_density_of_conduction_states_at_300_K_per_cm3": 4.6e+20, "conduction_bottom_at": "zone-boundary point k = (0, 0.5, 0)", "distance_to_the_next_conduction_band_eV": 0.01, "hole_mass_mₑ": 18, "hole_masses_by_direction_mₑ": {"along [111]": 11, "at 18° from a": 19, "at 7° from [01−1]": 38}, "hole_density_of_states_mass_mₑ": 8.6, "effective_density_of_valence_states_at_300_K_per_cm3": 6.4e+20, "valence_top_at": "zone-boundary point k = (0, 0.5, −0.5)", "distance_to_the_next_valence_band_eV": 0.01}, "structure": {"cell": {"a": 9.268, "b": 9.193, "c": 10.972, "alpha": 104.77, "beta": 110.92, "gamma": 102.39}, "sites": [["C", "2i", -0.0467, 0.309, 0.3777], ["C", "2i", -0.0164, 0.1812, 0.8168], ["C", "2i", -0.0075, 0.3478, 0.2647], ["C", "2i", 0.0254, 0.2252, 0.5877], ["C", "2i", 0.131, 0.8505, 0.4271], ["C", "2i", 0.0488, 0.2587, 0.4717], ["C", "2i", 0.1511, 0.8717, 0.3126], ["C", "2i", 0.1486, 0.7532, 0.8792], ["C", "2i", 0.1844, 0.6568, 0.6131], ["C", "2i", 0.2083, 0.9193, 0.9232], ["C", "2i", 0.1402, 0.2532, 0.8311], ["C", "2i", 0.2217, 0.6779, 0.9666], ["C", "2i", 0.1568, 0.3347, 0.2822], ["C", "2i", 0.1618, 0.2746, 0.7173], ["C", "2i", 0.2513, 0.2893, 0.3863], ["C", "2i", 0.339, 1.0106, 0.0538], ["C", "2i", 0.3531, 0.7663, 0.0967], ["C", "2i", 0.408, 0.9306, 0.1372], ["C", "2i", 0.5039, 0.7426, 0.4579], ["H", "2i", -0.0337, 0.167, 0.9062], ["H", "2i", 0.0015, 0.4727, 0.2793], ["H", "2i", 0.1533, 0.9787, 0.8548], ["H", "2i", 0.173, 0.5495, 0.9352], ["H", "2i", 0.2354, 0.8949, 0.5286], ["H", "2i", 0.2724, 0.9299, 0.324], ["H", "2i", 0.2452, 0.296, 0.9324], ["H", "2i", 0.2828, 0.3348, 0.7293], ["H", "2i", 0.3869, 0.1399, 0.0905], ["H", "2i", 0.3808, 0.7237, 0.4504], ["H", "2i", 0.4083, 0.7078, 0.1656], ["H", "2i", 0.498, 0.658, 0.3647], ["H", "2i", 0.4436, 0.136, 0.5361], ["H", "2i", 0.4566, 0.3196, 0.36], ["O", "2i", 0.1456, 0.4601, 0.1289], ["O", "2i", 0.1924, 0.2443, 0.4724], ["O", "2i", 0.3594, 0.3878, 0.209], ["N", "2i", 0.2953, 0.6189, 0.6112], ["N", "2i", 0.2232, 0.3959, 0.2034], ["N", "2i", 0.401, 0.2842, 0.4177], ["F", "2i", 0.466, 0.9826, 0.734]], "relaxed_in": "r²SCAN+rVV10", "starting_structure": "a measured one from the Crystallography Open Database"}, "ground_state": {"method": "r²SCAN+rVV10", "program": "dft", "energy_above_hull_meV_per_atom": 360, "magnetic_order": "none"}, "notes_on_the_results": {"notes": ["The remaining notes are on the crystal's structure and ground state.", "The crystal's relaxation moved far from the starting structure.", "Its volume ends 6% smaller and its cell's b ends 8% shorter than in the measured structure from which it began. The calculation leaves out thermal and zero-point expansion."], "on_the_method": {"known_error": "We have no test on crystals of molecules or on bands as narrow as its electrons' and holes', whose masses depend strongly on the functional, and whose real carriers often hop as small polarons."}}, "run_times": {"this_property": ["r²SCAN+rVV10 single point with band energies, 6 runs (80 atoms, 18 k-points): from 22 s (bands at 1 k-point) to 2.6 min (bands at 320 k-points) on 16 vCPUs (Intel Xeon), summing to 8.2 min.", "BoltzTraP2, band interpolation and Boltzmann transport (80 atoms, 6 bands, 320 irreducible k-points): 4 s on 4 vCPUs (AMD EPYC).", "Together these used 2.2 vCPU-hours."]}}